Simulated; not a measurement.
{"formula": "YMg3Pd4", "space_group": "P4/mmm", "property": "electric field gradients and quadrupole couplings", "method": {"name": "r²SCAN", "program": "our DFT code", "known_error": "In our tests on 74 crystals, 83 quadrupole couplings of various elements lay typically 10% from the measured ones, and within 25% four times in five, though small ones can be far off."}, "notes": ["The gradients are for atoms at rest. Vzz is the tensor's principal value of largest size. A coupling is the size of eQVzz/h, for the isotope's tabulated quadrupole moment Q (Stone, IAEA, INDC(NDS)-0833, 2021). A site's number counts its element's sites in the structure's order.", "The gradient at Pd is what is left of large parts that cancel. In our repeats of gradients over 0.3 × 10²¹ V/m² that passed our other checks, our DFT code's and VASP's sizes differed by over a quarter at 3 of 36 sites of Pd and 12 of 55 of Pt."], "caution": "Some of these results are doubtful; see the notes after them.", "structure": {"cell": {"a": 4.647, "c": 6.408}, "sites": [["Y", "1a", 0, 0, 0], ["Mg", "1b", 0, 0, 0.5], ["Mg", "1c", 0.5, 0.5, 0], ["Mg", "1d", 0.5, 0.5, 0.5], ["Pd", "4i", 0, 0.5, 0.2661]], "relaxed_in": "r²SCAN", "starting_structure": "a calculated one from the Alexandria database"}, "values": {"sites": {"Y": {"Vzz_1e21_V_per_m2": 2.91, "asymmetry": 0.0}, "Mg1": {"Vzz_1e21_V_per_m2": 0.66, "asymmetry": 0.0, "Vzz_axis": "along c", "isotope": "25Mg", "quadrupole_coupling_size_MHz": 3.15, "highest_NQR_line_MHz": 0.946}, "Mg2": {"Vzz_1e21_V_per_m2": -0.04, "asymmetry": 0.0, "Vzz_axis": "along c (towards a neighbouring Mg)", "isotope": "25Mg", "quadrupole_coupling_size_MHz": 0.209, "highest_NQR_line_MHz": 0.063}, "Mg3": {"Vzz_1e21_V_per_m2": 0.16, "asymmetry": 0.0, "Vzz_axis": "along c", "isotope": "25Mg", "quadrupole_coupling_size_MHz": 0.766, "highest_NQR_line_MHz": 0.23}, "Pd": {"Vzz_1e21_V_per_m2": 4.6, "asymmetry": 0.95, "isotope": "105Pd", "quadrupole_coupling_size_MHz": 73.5, "highest_NQR_line_MHz": 19.6}}}, "ground_state": {"method": "r²SCAN", "program": "our DFT code", "energy_above_hull_meV_per_atom": 24, "magnetic_order": "none"}, "notes_on_the_results": {"notes": ["At Mg2, a coarser mesh of k-points changes the gradient by 20%.", "At Mg3, a coarser mesh of k-points changes the gradient by 7%.", "At Y and Pd, a coarser mesh of k-points may change the gradient by up to a quarter, or by 0.04 × 10²¹ V/m² where it is small.", "Where the asymmetry is near 1, Vzz's sign and axis say little."]}, "run_times": {"this_property": ["Our DFT code, r²SCAN single point with electric field gradients (8 atoms, 2,916 k-points): 12 s on 16 vCPUs (AMD EPYC).", "Our DFT code, r²SCAN single point with electric field gradients (8 atoms, 1,372 k-points): 22 s on 4 vCPUs (AMD EPYC).", "Together these used 4.7 vCPU-minutes."]}}